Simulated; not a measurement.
{"formula": "W2Cr3Fe", "space_group": "R-3m", "property": "Bader charges", "method": {"name": "r²SCAN, with Bader's analysis of the density", "program": "our DFT code", "known_error": "In our tests on over 100 crystals, our DFT code's and VASP's mean charges of an element differed by 0.01 e in the median, and by about 0.3 e at most, in perchlorates, where our DFT code's match a calculation with all the electrons."}, "notes": ["A Bader charge is not an oxidation state: in a salt it's usually smaller, and in an alloy it also counts how the atoms share the space.", "Our own script averages the atoms' charges, and gives any maximum of the density on a bond between two like atoms of a non-metal or metalloid to those atoms.", "Electrons between the atoms, as in an electride, count as an atom's unless the density has a maximum there.", "The values leave out spin–orbit coupling.", "The remaining notes are on the crystal's structure and ground state.", "r²SCAN puts the magnetic metals Cr, Fe and Co too low in energy beside many of their compounds, so one that has been made can seem unstable, most of all where that element is among its competing phases.", "r²SCAN can give a metal moments that are too large, or that the real one lacks, and can choose the wrong order."], "structure": {"cell": {"a": 4.711, "c": 12.024}, "sites": [["W", "6c", 0, 0, 0.376], ["Cr", "9d", 0.5, 0, 0.5], ["Fe", "3a", 0, 0, 0]], "relaxed_in": "r²SCAN", "starting_structure": "a calculated one from the Alexandria database"}, "values": {"mean_charges_e": {"W": 0.02, "Cr": 0.12, "Fe": -0.39}, "mean_basin_volumes_Å3": {"W": 16.6, "Cr": 10.7, "Fe": 11.6}}, "ground_state": {"method": "r²SCAN", "program": "our DFT code", "energy_above_hull_meV_per_atom": 228, "magnetic_order": "ferromagnetic"}, "run_times": {"this_property": ["Our DFT code, r²SCAN single point with Bader charges (6 atoms, 11×11×11 k-mesh, spin-polarised): 73 s on 4 vCPUs (AMD EPYC)."]}}